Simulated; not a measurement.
{"formula": "Tl3CuNb2Se12", "space_group": "P2_1/c", "property": "a calculation that gave no result", "of": "each d shell's own U and V, and the gap and moments with them", "method": {"name": "linear response for U and V in r²SCAN, starting from the crystal as relaxed in r²SCAN+rVV10", "program": "dft", "settings": {"element": "Nb"}, "in_general": "U, the repulsion within a d shell, and V, that with the ligands' p shells, come from their occupations' response to shifted levels, self-consistently in r²SCAN, on the ground state's structure and magnetic order. A U belongs to its functional and orbitals, here the 2+ ions'. Gaps missed measured ones by 0.4 eV on average in chlorides, bromides and chalcogenides, and 1 in oxides. MnF₂'s is over 3 eV too narrow. The DFT code calculates the states, their responses and each U and V. Our own scripts take means, gaps and orbitals' shares from its outputs, and the middle of any V that it gives only as a range."}, "notes": ["Its times may leave out other runs that it had begun."], "structure": {"cell": {"a": 9.583, "b": 13.257, "c": 16.919, "beta": 117.73}, "sites": [["Tl", "4e", 0.1108, 0.0908, 0.2341], ["Tl", "4e", 0.2436, 0.5778, 0.9962], ["Tl", "4e", 0.3287, 0.1175, 0.8513], ["Cu", "4e", 0.1073, 0.188, 0.4279], ["Nb", "4e", 0.216, 0.7251, 0.2212], ["Nb", "4e", 0.4083, 0.2235, 0.5839], ["Se", "4e", 0.0032, 0.6407, 0.6309], ["Se", "4e", 0.0007, 0.1116, 0.0167], ["Se", "4e", 0.0615, 0.7059, 0.7992], ["Se", "4e", 0.0824, 0.564, 0.1585], ["Se", "4e", 0.1276, 0.2285, 0.573], ["Se", "4e", 0.3325, 0.7209, 0.6189], ["Se", "4e", 0.3512, 0.6587, 0.3947], ["Se", "4e", 0.3626, 0.6019, 0.8239], ["Se", "4e", 0.3606, 0.158, 0.4379], ["Se", "4e", 0.394, 0.0834, 0.0632], ["Se", "4e", 0.3895, 0.0662, 0.6698], ["Se", "4e", 0.4964, 0.6784, 0.2456]], "relaxed_in": "r²SCAN+rVV10", "starting_structure": "a measured one from the Crystallography Open Database"}, "notes_on_the_results": {"notes": ["The calculation needed more memory than a run is given here."]}, "run_times": {"this_calculation": ["r²SCAN+U+V self-consistent Hubbard parameters by DFPT with ground states and bands, out of memory (72 atoms, 2 k-points, 2-point q-mesh): 69 min on 60 vCPUs (AMD EPYC)."]}}